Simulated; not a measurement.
{"formula": "Sr4Se3S", "space_group": "R-3m", "property": "point defect", "of": {"defect": "interstitial S"}, "method": {"name": "HSE06 supercell at one k-point, with the atoms held where r²SCAN+rVV10 left them after a search in PBEsol, and corrected for its size", "program": "VASP 6.6.1, with our DFT code for the band gap and the permittivities, and pydefect 0.10.1 for the correction"}, "notes": ["Charges from 0 to −2 were calculated, in a supercell of 56 atoms whose images lie 11.6 Å apart. There, at one mean-value k-point, away from Γ, VASP relaxed nine defect structures with PBEsol, and then, with r²SCAN+rVV10, the best at each charge that the defect held. A relaxation stops, often at its first step in the second functional, once it is predicted to gain under 4 meV more in the first or 8 meV in the second, and that gain is counted. One that runs out of steps may have up to 50 meV left. The size correction (after Kumagai and Oba) uses a static permittivity of 10.2.", "Only its likeliest places were calculated, so a lower one may have been missed. Only the nearest neighbours are listed, so longer bonds may be left out.", "The remaining notes are on the crystal's structure and ground state.", "The gap in r²SCAN+rVV10 is typically 20 to 30% too narrow, by our tests."], "caution": "Some of these results are doubtful; see the notes after them.", "values": {"host_band_gap_eV": 3.09, "stable_charges": [0, -2], "further_charges_may_be_stable": true, "transition_levels": [{"charges": "0/-2", "above_valence_band_eV": 2.79, "below_conduction_band_eV": 0.3}]}, "structure": {"cell": {"a": 4.373, "c": 42.869}, "sites": [["Sr", "6c", 0, 0, 0.127], ["Sr", "6c", 0, 0, 0.3757], ["Se", "3a", 0, 0, 0], ["Se", "6c", 0, 0, 0.2486], ["S", "3b", 0, 0, 0.5]], "relaxed_in": "r²SCAN+rVV10", "starting_structure": "a calculated one from the Materials Project"}, "ground_state": {"method": "r²SCAN+rVV10", "program": "our DFT code", "energy_above_hull_meV_per_atom": 4, "magnetic_order": "none"}, "notes_on_the_results": {"notes": ["VASP then ran HSE06 on four of the defect's structures and on the perfect cell, with the atoms held. Those are the states that were stable in r²SCAN or might become so, and the hybrid hasn't tested any other charge. The valence-band top is the perfect cell's highest level, moved by r²SCAN's step from its k-point to the true top, and the gap of 3.1 eV is HSE06's by our DFT code.", "As the Fermi level rises through the gap, the defect's charge goes from 0 to −2. (0/−2) lies 2.79 eV above the valence-band top and 0.30 eV below the conduction-band bottom. It takes more than one electron at once (negative U), and there the charge −1 lies 0.40 eV higher. No positive state was found to be stable in the gap.", "Counting from the valence-band top, the study from r²SCAN+rVV10's energies, in the same gap, has (0/−2) at 2.72 eV.", "At a charge of −2, it has 4 Sr at 2.66 to 2.68 Å, 1 Se at 3.11 Å and 3 S at 3.13 Å. At a charge of 0, it has 1 S at 2.08 Å, and one S atom has moved 1.0 Å away from it.", "No run was made at a positive charge, since the search stops where PBEsol shows no level of the defect's own for more holes, so such a state isn't ruled out.", "HSE06 often makes so wide a gap too narrow, by a few tenths of an eV or, in the widest, by over 2 eV, so levels may lie further from one edge or both than is given, and one just inside the true gap may be missed."], "on_the_method": {"known_error": "This sort of defect wasn't checked systematically, but donors' levels deeper than 0.1 eV were 0.3 eV from measured ones on average, and anion vacancies' 0.5 eV."}}, "run_times": {"this_property": ["Our DFT code, r²SCAN single point, 2 runs (8 atoms): 5 s (49 k-points) and 12 s (196 k-points) on 4 vCPUs (AMD EPYC).", "Our DFT code, r²SCAN single point with band energies, 2 runs (8 atoms, 49 k-points): 9 s (bands at 9 k-points) and 11 s (bands at 41 k-points) on 4 vCPUs (AMD EPYC).", "Our DFT code, HSE06 single point with band energies (8 atoms, 49 k-points, bands at 1 k-point): 26 s on 16 vCPUs (AMD EPYC).", "Our DFT code, r²SCAN single point with band energies (8 atoms, 100 k-points, bands at 4 k-points): 16 s on 4 vCPUs (Intel Xeon).", "Our DFT code, r²SCAN DFPT Γ-point phonons, permittivity and Born charges with their ground state (8 atoms, 49 k-points, further k-points of its own for the field's response): 14 s on 16 vCPUs (AMD EPYC).", "pydefect, finite-size charge corrections, 16 runs: 1 to 4 s each on 4 vCPUs, summing to 37 s.", "Its runs, timed or not, include those on the perfect crystal, and the semilocal search for the defect's structures."]}}